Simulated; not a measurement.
{"formula": "Tl2S3", "space_group": "Cmc2_1", "property": "electric field gradients and quadrupole couplings", "method": {"name": "r²SCAN+rVV10", "program": "dft", "known_error": "In our tests on 74 crystals, 83 quadrupole couplings of various elements lay typically 10% from the measured ones, and within 25% four times in five, though small ones can be far off."}, "notes": ["The gradients are for atoms at rest. Vzz is the tensor's principal value of largest size. A coupling is the size of eQVzz/h, for the isotope's tabulated quadrupole moment Q (Stone, IAEA, INDC(NDS)-0833, 2021). A site's number counts its element's sites in the structure's order.", "Spin–orbit coupling is left out, which can move the gradients at and beside Tl. In our tests it moved some heavy elements' by next to nothing, and Bi's in Bi₂Se₃ by over half.", "We haven't compared a gradient at Tl1 and Tl2 with measurement, so the known error doesn't cover it.", "The remaining notes are on the crystal's structure and ground state.", "Without spin–orbit coupling, a narrow gap in r²SCAN+rVV10 of a compound of Sb, Te, Hg or Tl can be too wide as well as too narrow."], "values": {"sites": {"Tl1": {"Vzz_1e21_V_per_m2": -10.1, "asymmetry": 0.63}, "Tl2": {"Vzz_1e21_V_per_m2": -9.12, "asymmetry": 0.26}, "S1": {"Vzz_1e21_V_per_m2": -26.9, "asymmetry": 0.48, "Vzz_axis": "at 90° to its shortest bond (to S)", "isotope": "33S", "quadrupole_coupling_size_MHz": 45.1, "highest_NQR_line_MHz": 23.4}, "S2": {"Vzz_1e21_V_per_m2": 23.7, "asymmetry": 0.09, "Vzz_axis": "towards a neighbouring S", "isotope": "33S", "quadrupole_coupling_size_MHz": 39.8, "highest_NQR_line_MHz": 19.9}}}, "structure": {"cell": {"a": 6.942, "b": 10.314, "c": 7.269}, "sites": [["Tl", "4a", 0, 0.0722, 0], ["Tl", "4a", 0, 0.4074, 0.1892], ["S", "4a", 0, 0.2806, 0.6382], ["S", "8b", 0.2357, 0.3176, 0.8079]], "relaxed_in": "r²SCAN+rVV10", "starting_structure": "a calculated one, made by putting other elements into a structure from the Materials Project or the Crystallography Open Database and relaxing it with the learned potential PET-OMat"}, "ground_state": {"method": "r²SCAN+rVV10", "program": "dft", "energy_above_hull_meV_per_atom": 14, "magnetic_order": "none"}, "notes_on_the_results": {"notes": ["By Löwdin's projections, S1's p orbital along the axis of Vzz holds 1.80 electrons, and the two across it 1.13 each on average; S2's p orbital along the axis of Vzz holds 1.05 electrons, and the two across it 1.67 each on average. These counts move charge from anions to cations, so they compare only between sites with like neighbours, and to about 0.03 electron. In our tests such counts followed large changes of a gradient, but not always those of about 10%."]}, "run_times": {"this_property": ["r²SCAN+rVV10 single point with electric field gradients (10 atoms, 144 k-points): 50 s on 4 vCPUs (Intel Xeon).", "r²SCAN+rVV10 single point (10 atoms, 144 k-points): 40 s on 4 vCPUs (Intel Xeon).", "Together these used 6.0 vCPU-minutes."]}}